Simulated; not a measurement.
{"formula": "BaI2·2H2O", "space_group": "C2/c", "property": "lattice thermal conductivity", "of": {"temperature_K": 300}, "method": {"name": "the phonons' Boltzmann equation with three-phonon, four-phonon and isotope scattering, and wave-like tunnelling between branches, on forces from r²SCAN", "program": "The DFT code, phono3py 4.13 and FourPhonon 1.3, with our own scripts for the force constants", "known_error": "In our tests near 300 K, some in PBEsol, crystals that were too anharmonic for this method or had imaginary modes came out at 0.3 to 4 times the measured value."}, "notes": ["The crystal is taken as perfectly ordered, and any mixing of its elements on one kind of site, as in a solid solution, would usually lower the conductivity, and greatly if their masses differ widely.", "Wavevectors q are in the reciprocal axes of the conventional cell.", "The values leave out spin–orbit coupling.", "The remaining notes are on the crystal's structure and ground state.", "The gap in r²SCAN is typically 20 to 30% too narrow, by our tests.", "With spin–orbit coupling a gap in r²SCAN is usually too narrow, so it needn't be nearer the real one than the gap without."], "caution": "Some of these results are doubtful; see the notes after them.", "structure": {"cell": {"a": 11.163, "b": 7.622, "c": 8.667, "beta": 112.94}, "sites": [["Ba", "4e", 0, 0.0969, 0.25], ["O", "8f", 0.0061, 0.2178, 0.9424], ["H", "8f", 0.0684, 0.2913, 0.6219], ["H", "8f", 0.0811, 0.2908, 0.9543], ["I", "8f", 0.2107, 0.4804, 0.3494]], "relaxed_in": "r²SCAN", "starting_structure": "a calculated one from the Materials Project"}, "values": {"conductivity_W_per_m_K": null}, "ground_state": {"method": "r²SCAN", "program": "dft", "energy_above_hull_meV_per_atom": 0, "magnetic_order": "none"}, "notes_on_the_results": {"notes": ["The conductivity isn't settled, since the calculation gives its phonons a mean width of 24.6% of their frequencies, counting none as over 100%, which is too wide for the method, whose limit is 8%. That width may be the method's error, since the crystal has stiff bonds, with phonons up to 3581 cm⁻¹, and where such bonds swing, as in a molecular ion, this method can overstate four-phonon scattering. Without four-phonon scattering, whose calculated rates are unsure once they are so high, the mean width would be 3.3%. The fitted force constants give no imaginary phonon.", "The solution itself came to 1.48 W/(m K), as a mean over directions. That and the figures below may be far off, and count as no values. In our tests, crystals that were too anharmonic mostly came out at 0.4 to 0.9 times their measured conductivities, but CuI at 4 times. The force constants were fitted to the forces in 78 randomly displaced supercells, with Born charges found by perturbation theory with r²SCAN.", "By direction, the solution came to 2.06 W/(m K) along a, 1.28 along b and 0.90 along c, and its principal values are 0.90, 1.28 and 2.26. The lowest lies along c.", "The heat capacity is 1.46 MJ/(m³ K). In displacements as large as classical thermal motion's, the cubic forces are 21% of the harmonic ones. The strongest bonds set that figure, which says little of a loosely held atom. Over all the modes, most of which carry little heat, the phonons' widths are on average 24.6% of their frequencies, and would be 3.3% without four-phonon scattering. Four-phonon collisions make 30% of the scattering of those that carry the heat.", "Half of the heat is carried by phonons below 28 cm⁻¹, and nine tenths below 61, in a spectrum that reaches 3581 and whose widest gap runs from 1617 to 3503. Half is carried by free paths of over 9.7 nm, in modes that hold 0.89% of the heat capacity. Half is carried by phonons that are faster than 1.6 km/s, and half by those that live longer than 6.4 ps. These medians follow whichever modes still carry the heat, so more scattering can raise them. Those figures are of the mean over directions. In the worst one, half of the heat is carried by modes that hold 0.70% of the heat capacity, and the carriers' velocities have a median component that way of 1.2 km/s, and their lifetimes a median of 5.4 ps. In the best, those are 0.43%, 1.1 km/s and 6.3 ps.", "By frequency, 24% of the heat is carried below 20 cm⁻¹, and from there, in steps of 10 cm⁻¹, the shares are 28, 19, 12, 7, 4 and 3%, with 4% above 80. By branch, counted from the lowest at each wavevector, the first 6 carry 20, 29, 25, 5, 4 and 2%, and the other 48 together 15%.", "These are the 8 modes with the largest shares of the heat on this mesh of 350 wavevectors, each with its number of equivalent wavevectors, its frequency, speed and lifetime, and their joint share: branch 3 at q = (0, 1/7, 0), ×2, 18 cm⁻¹, 2.8 km/s, 26 ps, 4.5%; branch 3 at q = (1/5, 0, 0), ×2, 22 cm⁻¹, 3.2 km/s, 13 ps, 3.1%; branch 3 at q = (0, 0, 1/5), ×2, 25 cm⁻¹, 2.9 km/s, 10 ps, 2.5%; branch 3 at q = (1/5, 1/7, 0), ×4, 28 cm⁻¹, 2.9 km/s, 7.5 ps, 2.5%; branch 3 at q = (1/5, 0, −1/5), ×2, 25 cm⁻¹, 3.0 km/s, 10 ps, 2.4%; branch 3 at q = (1/5, 1/7, −1/5), ×4, 31 cm⁻¹, 2.7 km/s, 7.4 ps, 2.3%; branch 1 at q = (1/5, 0, −1/5), ×2, 12 cm⁻¹, 2.6 km/s, 12 ps, 2.3%; branch 3 at q = (0, 1/7, 1/5), ×4, 31 cm⁻¹, 2.7 km/s, 7.4 ps, 2.3%. The modes nearest Γ also stand for the longer waves that the mesh misses, so their shares, and those of the lowest frequencies, depend on the mesh. The four-phonon rates are sampled at random, so the lifetime and share of a mode that is scattered mostly that way can be far off.", "It would be 23% higher without four-phonon scattering, the same with one isotope of each element, and the same by relaxation times, which treat every collision as resisting the flow. Tunnelling between modes gives 65% of it, or 0.97 W/(m K), which is left out of the shares of the heat above. Our own correction for the longest sound waves, which phono3py's mesh samples poorly, gives 6% of the conductivity. In grains of 100 nm, whose walls scatter every phonon, it is 1.40 W/(m K), or 95% as much. That includes 0.97 W/(m K) of tunnelling, which was calculated again with the walls' scattering added to the modes' widths. Of the heat in those grains, tunnelling aside, half is carried below 31 cm⁻¹ and nine tenths below 64, and the lowest three branches carry 70%. With tunnelling, the conductivity within such a grain is 1.98 W/(m K) along a, 1.19 along b and 0.83 along c. Tunnelling isn't calculated again for the mean values without four-phonon scattering and with one isotope of each element, but is held at 0.97 W/(m K).", "By the fitted force constants, the lowest optical mode at Γ is 37 cm⁻¹, moving the atoms mostly along c, with 97% of its kinetic energy on I; and the lowest mode of the waves that double the cell, at q = (0, 0, 1/2), is 30 cm⁻¹, with 53% of its kinetic energy on I and 41% on Ba. Under 40 cm⁻¹ the fit can be off by tens of cm⁻¹, and can hide a weak instability. A mode can be low because its atoms are heavy, so these shares needn't show which atom is held most loosely.", "At 300 K its phonons are strongly damped. Heat then also shifts their frequencies, which is left out, and can change the value by a third or more. The widths and the four-phonon share may be too high, and the conductivity too low, since the crystal has stiff bonds, with phonons up to 3581 cm⁻¹, and where such bonds swing, as in a molecular ion, this method can overstate four-phonon scattering. Hydrogen's zero-point motion is large, and its effect on the force constants is left out. In our test, r²SCAN gave LiH 1.5 times its measured conductivity, and NaH 3 times a pressed pellet's.", "A separate calculation of its harmonic spectrum, by frozen waves, found no imaginary mode at its own wavevectors."]}, "run_times": {"this_property": ["Drawing of randomly displaced supercells: 2 s on 4 vCPUs (AMD EPYC).", "r²SCAN single point, 66 runs: from 7 s (90 atoms, 2 k-points) to 16 s (72 atoms, 2×2×2 k-mesh) on 16 vCPUs (AMD EPYC), summing to 12 min.", "r²SCAN single point, 16 runs: from 15 s (54 atoms, 4 k-points) to 20 s (72 atoms, 2 k-points) on 4 vCPUs (AMD EPYC), summing to 4.4 min.", "r²SCAN DFPT permittivity and Born charges with their ground state (18 atoms, 30 k-points, further k-points of its own for the field's response): 17 s on 16 vCPUs (AMD EPYC).", "phono3py and FourPhonon, phonon Boltzmann transport with three-phonon scattering and randomly sampled four-phonon processes, after a fit of force constants to given forces (18 atoms, 350 three-phonon q-points): 7.8 min on 16 vCPUs (Intel Xeon).", "Together these used 5.6 vCPU-hours."]}}